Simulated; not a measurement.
{"material": "amorphous Si₇₅Y₂₅ oxynitride with 40% N", "nominal_atomic_percent": {"N": 24.39, "O": 36.59, "Si": 29.27, "Y": 9.76}, "how_its_cells_were_made": "The learned potential PET-MAD-S 1.6 cooled 6 melts of about 102 atoms (starting temperature 3600 to 4100 K) at 79 to 91 K/ps, with its pressure corrected to DFT's, to 45% of their starting temperature, and then to 300 K in a few ps. VASP, in r²SCAN+rVV10 without spin, then relaxed each glass's atoms and volume at 0 K. Springs kept the hot anions from pairing. So fast a quench leaves more disorder than a real glass has, and the composition may really crystallise or unmix.", "cell": "Number 6 of 6. One cell's values scatter about the glass's.", "atoms_in_the_cell": {"N": 26, "O": 38, "Si": 31, "Y": 10}, "structure": {"method": "A learned potential's quench, last relaxed in r²SCAN+rVV10 by our DFT code.", "cubic_cell_side_angstrom": 10.978, "positions_angstrom": {"N": [[7.89, 2.29, 7.73], [0.35, 2.35, 4.9], [5.59, 3.93, 8.12], [9.4, 10.26, 1.1], [7.82, 6.37, 7.25], [6.75, 0.78, 0.88], [3.17, 3.34, 4.59], [4.76, 1.5, 9.47], [10.46, 8.27, 5.28], [1.26, 6.83, 6.99], [7.42, 3.29, 2.02], [3.1, 0.69, 6.32], [10.52, 2.64, 8.93], [8.11, 9.32, 6.37], [5.62, 1.96, 6.09], [8.57, 0.76, 9.72], [0.73, 3.8, 0.08], [1.48, 9.3, 6.88], [1.06, 3.77, 7.04], [0.73, 4.78, 4.5], [0.04, 5.54, 9.03], [5.33, 9.86, 10.14], [2.27, 7.45, 3.79], [2.8, 10.58, 8.92], [9.93, 8.03, 8.04], [8.77, 1.9, 3.77]], "O": [[5.5, 9.86, 2.13], [7.2, 5.92, 0.75], [0.11, 0.55, 2.97], [2.97, 7.86, 8.93], [0.07, 8.77, 2.62], [5.65, 6.97, 9.73], [3.71, 0.1, 0.69], [0.71, 0.83, 7.45], [0.99, 0.36, 0.45], [4.17, 5.83, 5.02], [4.0, 3.93, 10.41], [7.3, 8.71, 8.65], [5.27, 10.62, 7.51], [3.15, 10.16, 3.41], [3.52, 5.37, 2.53], [7.1, 4.13, 5.84], [0.43, 8.06, 10.32], [1.52, 3.15, 2.42], [9.02, 6.78, 10.21], [5.56, 4.2, 3.67], [4.93, 2.34, 1.78], [2.84, 5.16, 8.23], [9.52, 1.7, 1.12], [8.87, 3.88, 9.99], [7.25, 8.5, 0.23], [8.48, 5.93, 4.47], [2.28, 2.43, 8.82], [0.98, 5.83, 1.97], [4.9, 8.2, 4.01], [3.71, 7.99, 6.27], [9.6, 4.47, 6.29], [8.98, 7.49, 1.88], [2.89, 7.35, 0.91], [8.62, 9.37, 3.6], [9.98, 4.09, 2.24], [10.08, 10.86, 5.2], [6.44, 3.3, 10.55], [5.32, 10.83, 4.66]], "Si": [[6.59, 3.05, 6.99], [10.59, 4.07, 9.86], [10.7, 0.43, 1.39], [2.07, 10.87, 7.41], [10.22, 1.24, 4.28], [4.67, 9.75, 3.53], [9.21, 9.43, 5.14], [5.13, 3.09, 9.54], [8.14, 7.19, 0.53], [8.87, 2.32, 9.08], [8.96, 2.78, 2.36], [8.23, 5.32, 5.99], [0.14, 8.15, 6.82], [2.52, 7.96, 7.38], [1.58, 3.33, 4.07], [9.5, 9.04, 2.28], [8.35, 0.44, 0.34], [3.69, 7.36, 4.77], [10.46, 7.16, 9.42], [5.29, 10.71, 0.74], [6.26, 8.47, 9.89], [0.88, 2.32, 8.05], [4.73, 0.5, 6.12], [0.56, 4.24, 1.63], [2.46, 6.62, 2.3], [4.44, 10.92, 9.01], [1.28, 5.33, 7.83], [8.27, 8.0, 7.45], [6.32, 2.48, 1.0], [4.03, 4.61, 3.92], [10.97, 3.87, 5.7]], "Y": [[3.49, 3.2, 6.93], [3.58, 6.07, 10.08], [2.15, 9.34, 10.71], [7.2, 5.28, 9.3], [7.49, 0.0, 7.83], [6.23, 2.07, 3.82], [7.11, 5.37, 2.85], [1.31, 9.67, 4.26], [10.73, 6.57, 3.81], [2.75, 2.03, 0.01]]}}, "density": {"method": "The volume that VASP's r²SCAN+rVV10 gave after the learned potential's quench.", "known_error": "It was 4% from the measured density (root mean square) in 45 oxide glasses and dense films.", "g_per_cm3": 3.43}, "thermal_conductivity": {"method": "Calculated by the harmonic theory of Allen and Feldman, in r²SCAN+rVV10 without spin, by our plane-wave PAW DFT code. That relaxed the cell's atoms again at its volume, to 0.003 eV/Å, and found its force constants by perturbation theory, at 500 eV and Γ. They were interpolated to 4×4×4 wavevectors, with the long-ranged forces of the Born charges. A mode's diffusivity sums its couplings to the others by the heat flux, and we gave that sum's delta function a Gaussian's standard deviation of 1.4 meV, which is four spacings of the lower half of the modes. The modes have Bose–Einstein statistics, and the structure is frozen at every temperature. Anharmonicity, the long free paths of sound waves, any electrons' heat and a film's interfaces are left out.", "known_error": "It usually reads low, and it failed its check on films. For about 55 bulk oxide glasses at room temperature, it gave a median 0.8 of the measured value, and 0.65 to 1.1 for eight in ten. About a quarter of those were measured as diffusivities, which we multiplied by our own heat capacities. For 19 oxide and nitride films the median was 0.8 too, but that range was 0.5 to 1.6, and it predicted the changes between one laboratory's films no better than assuming none. In–Zn and In–Ga–Zn oxides read 0.45 to 0.75, and no oxide of Hf or Zr could be checked. Other temperatures are nearly unchecked, and the cold values can be much lower still, as Si₃N₄'s was at 100 K.", "at_300_k_w_per_m_k": 0.843, "along_x_y_and_z_at_300_k_w_per_m_k": [0.762, 0.857, 0.91], "by_temperature_w_per_m_k": {"100 K": 0.382, "150 K": 0.555, "200 K": 0.681, "250 K": 0.774, "300 K": 0.843, "400 K": 0.937, "500 K": 0.995, "600 K": 1.03}}, "dielectric_response": {"method": "Perturbation theory in r²SCAN+rVV10 by our DFT code, on a shifted 2×2×2 mesh, with the ions' part from the harmonic modes at Γ. One soft mode can dominate that part in a cell.", "known_error": "These weren't themselves checked against measurements. In 356 oxide cells both constants were a median 2% above those of a method in VASP, whose static constant erred by about 25% against measured oxides. That one was 1.6 to 1.8 times too high for five of nine films with much La or Zr, and only 0.4 to 0.6 of the four highest measured constants, those of Nb₂O₅, SrTa₂O₆, LaLuO₃ and a bismuth borate.", "electronic_dielectric_constant": 3.39, "static_dielectric_constant": 9.87, "mean_born_charges_e": {"N": -2.32, "O": -1.98, "Si": 3.16, "Y": 3.73}}, "run_times": ["r²SCAN+rVV10 relaxation, perturbation theory with a field and Allen–Feldman sums in our DFT code (105 atoms): 453 s on 16 vCPUs (AMD EPYC)."]}